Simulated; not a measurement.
{"formula": "Y3PdAl3Ge2", "space_group": "P-62m", "property": "orbital make-up of the electronic states", "method": {"name": "r²SCAN, with Löwdin's projections of the states", "program": "our DFT code", "known_error": "In our tests on 61 crystals, our DFT code and VASP agreed within 0.05 eV on a centre and 1 point on a share nine times in ten, but another choice of orbitals often changes a share by 10 to 60% of itself, and typically moves a centre by 0.1 eV, or by 0.3 for an early metal's d and 0.7 for a metal's p."}, "notes": ["Our DFT code projects the states on free atoms' orbitals, made orthogonal by Löwdin's method, and our own script averages over energy, so counts and shares are approximate.", "A shell's centre is the mean energy of the middle 80% of its filled states, over all its element's atoms, and its marks are the means around their 10% and 90% points. Its count includes its share of the bonds, so a formally empty shell has one too.", "Energies are from the Fermi level, and states are counted down to −12 eV, or −17 for Y 4d, Al 3p, Ge 4s and Ge 4p. A shell may have gaps between its marks, so its centre is a mean and needn't be a level. Weight in a distant band can pull a mark far out, and the centre too.", "Densities of states are of both spins, and are converged to about 5%, except beside narrow peaks and in dips. Those at the Fermi level are averaged over about 0.1 eV, so beside a steep edge they take in its tail.", "The rest of the states lies in shells that aren't named, such as most elements' outer s, or in no orbital, as between the atoms. Most metals' empty p shells aren't projected on, so their neighbours' counts and shares take in part of that weight.", "The d shell of Y is wide enough to take in part of the neighbours' states, so its weight in the filled states and at the Fermi level can be too high."], "structure": {"cell": {"a": 6.967, "c": 4.248}, "sites": [["Y", "3f", 0.4146, 0, 0], ["Pd", "1a", 0, 0, 0], ["Al", "3g", 0.7683, 0, 0.5], ["Ge", "2d", "1/3", "2/3", 0.5]], "relaxed_in": "r²SCAN", "starting_structure": "a calculated one from the Open Quantum Materials Database"}, "values": {"filled_shells": {"Y 4d": {"electrons_per_atom": 2.2, "centre_eV": -2.67, "lower_mark_eV": -7.2, "upper_mark_eV": -0.4}, "Pd 4d": {"electrons_per_atom": 9.2, "centre_eV": -4.24, "lower_mark_eV": -5.4, "upper_mark_eV": -3.0}, "Al 3p": {"electrons_per_atom": 2.2, "centre_eV": -3.51, "lower_mark_eV": -8.2, "upper_mark_eV": -0.9}, "Ge 4s": {"electrons_per_atom": 1.3, "centre_eV": -9.21, "lower_mark_eV": -10.3, "upper_mark_eV": -5.2}, "Ge 4p": {"electrons_per_atom": 3.0, "centre_eV": -3.1, "lower_mark_eV": -5.7, "upper_mark_eV": -1.5}}, "states_at_the_fermi_level_per_eV_per_atom": 0.37, "mean_states_per_eV_per_atom_in_ranges_from_the_fermi_level": {"−1.5 to 0 eV": 0.32, "−0.3 to 0 eV": 0.43, "0 to 0.3 eV": 0.45, "0 to 1.5 eV": 0.53}, "shares_at_the_fermi_level_percent": {"Y 4d": 49, "Al 3p": 23, "Ge 4p": 9, "Pd 4d": 8, "Ge 4s": 2, "the rest": 10}, "states_at_the_fermi_level_per_eV_per_atom_of_its_element": {"Y 4d": 0.54, "Pd 4d": 0.27, "Al 3p": 0.25, "Ge 4s": 0.033, "Ge 4p": 0.15}}, "ground_state": {"method": "r²SCAN", "program": "our DFT code", "energy_above_hull_meV_per_atom": 0, "magnetic_order": "none"}, "notes_on_the_results": {"notes": ["Within 1.5 eV of the Fermi level the density of states, per eV and atom and averaged over about 0.1 eV, is highest (1.11) at +1.25 eV. Within 1.5 eV of the Fermi level it is lowest (0.14) at −0.80 eV."]}, "run_times": {"this_property": ["Our DFT code, r²SCAN single point with density of states (9 atoms, 324 k-points, 1,936-point k-mesh for the density of states): 17 s on 16 vCPUs (AMD EPYC)."]}}